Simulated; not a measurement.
{"formula": "IrPd2Zn3", "space_group": "P4/mmm", "property": "orbital make-up of the electronic states", "method": {"name": "r²SCAN, with Löwdin's projections of the states", "program": "our DFT code", "known_error": "In our tests on 61 crystals, our DFT code and VASP agreed within 0.05 eV on a centre and 1 point on a share nine times in ten, but another choice of orbitals often changes a share by 10 to 60% of itself, and typically moves a centre by 0.1 eV, or by 0.3 for an early metal's d and 0.7 for a metal's p."}, "notes": ["Our DFT code projects the states on free atoms' orbitals, made orthogonal by Löwdin's method, and our own script averages over energy, so counts and shares are approximate.", "A shell's centre is the mean energy of the middle 80% of its filled states, over all its element's atoms, and its marks are the means around their 10% and 90% points. Its count includes its share of the bonds, so a formally empty shell has one too.", "In our tests against measurement (in arXiv:1505.05245 and arXiv:2007.11150), r²SCAN put the d states of Zn and Cd 1.6 to 3.2 eV too high.", "Energies are from the Fermi level, and states are counted down to −12 eV, or −17 for Zn 3d. A shell may have gaps between its marks, so its centre is a mean and needn't be a level. Weight in a distant band can pull a mark far out, and the centre too.", "Densities of states are of both spins, and are converged to about 5%, except beside narrow peaks and in dips. Those at the Fermi level are averaged over about 0.1 eV, so beside a steep edge they take in its tail.", "These states are calculated without spin–orbit coupling, which would split Ir 5d."], "caution": "Some of these results are doubtful; see the notes after them.", "values": {"filled_shells": {"Ir 5d": {"electrons_per_atom": 8.5, "centre_eV": -2.39, "lower_mark_eV": -5.7, "upper_mark_eV": -0.7}, "Pd 4d": {"electrons_per_atom": 9.6, "centre_eV": -3.3, "lower_mark_eV": -5.6, "upper_mark_eV": -1.9}, "Zn 3d": {"electrons_per_atom": 10.0, "centre_eV": -7.27, "lower_mark_eV": -7.7, "upper_mark_eV": -6.2}}, "states_at_the_fermi_level_per_eV_per_atom": 0.22, "mean_states_per_eV_per_atom_in_ranges_from_the_fermi_level": {"−1.5 to 0 eV": 0.58, "−0.3 to 0 eV": 0.24, "0 to 0.3 eV": 0.22, "0 to 1.5 eV": 0.27}, "shares_at_the_fermi_level_percent": {"Pd 4d": 23, "Ir 5d": 19, "Zn 3d": 2, "the rest": 56}, "states_at_the_fermi_level_per_eV_per_atom_of_its_element": {"Ir 5d": 0.26, "Pd 4d": 0.15, "Zn 3d": 0.009}}, "structure": {"cell": {"a": 3.03, "c": 8.991}, "sites": [["Ir", "1a", 0, 0, 0], ["Pd", "2g", 0, 0, 0.334], ["Zn", "1d", 0.5, 0.5, 0.5], ["Zn", "2h", 0.5, 0.5, 0.1616]], "relaxed_in": "r²SCAN", "starting_structure": "a calculated one from the Alexandria database"}, "ground_state": {"method": "r²SCAN", "program": "our DFT code", "energy_above_hull_meV_per_atom": 9, "magnetic_order": "none"}, "notes_on_the_results": {"notes": ["Within 1.5 eV of the Fermi level the density of states, per eV and atom and averaged over about 0.1 eV, is highest (0.93) at the lower end of that range. Within 1.5 eV of the Fermi level it is lowest (0.22) at +0.35 eV.", "The rest of the states lies in shells that aren't named, such as most elements' outer s, or in no orbital, as between the atoms. At the Fermi level it is so large that the named shells are a poor description. Most metals' empty p shells aren't projected on, so their neighbours' counts and shares take in part of that weight.", "The remaining notes are on the crystal's structure and ground state.", "The crystal lies 9 meV per atom above another structure of this formula, one from our own calculations in space group Cmmm."]}, "run_times": {"this_property": ["Our DFT code, r²SCAN single point with density of states (6 atoms, 576 k-points, 3,872-point k-mesh for the density of states): 32 s on 4 vCPUs (AMD EPYC)."]}}